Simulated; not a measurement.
{"formula": "V5Mo4Au", "space_group": "P4/mmm", "property": "orbital make-up of the electronic states", "method": {"name": "r²SCAN, with Löwdin's projections of the states", "program": "our DFT code", "known_error": "In our tests on 61 crystals, our DFT code and VASP agreed within 0.05 eV on a centre and 1 point on a share nine times in ten, but another choice of orbitals often changes a share by 10 to 60% of itself, and typically moves a centre by 0.1 eV, or by 0.3 for an early metal's d and 0.7 for a metal's p."}, "notes": ["Our DFT code projects the states on free atoms' orbitals, made orthogonal by Löwdin's method, and our own script averages over energy, so counts and shares are approximate.", "A shell's centre is the mean energy of the middle 80% of its filled states, over all its element's atoms, and its marks are the means around their 10% and 90% points. Its count includes its share of the bonds, so a formally empty shell has one too.", "Energies are from the Fermi level, and states are counted down to −12 eV, or −17 for V 3d and Mo 4d. A shell may have gaps between its marks, so its centre is a mean and needn't be a level. Weight in a distant band can pull a mark far out, and the centre too.", "Densities of states are of both spins, and are converged to about 5%, except beside narrow peaks and in dips. Those at the Fermi level are averaged over about 0.1 eV, so beside a steep edge they take in its tail.", "The rest of the states lies in shells that aren't named, such as most elements' outer s, or in no orbital, as between the atoms. Most metals' empty p shells aren't projected on, so their neighbours' counts and shares take in part of that weight.", "These states are calculated without spin–orbit coupling, which would split Au 5d.", "The remaining notes are on the crystal's structure and ground state.", "r²SCAN can give a metal moments that are too large, or that the real one lacks, and can choose the wrong order."], "caution": "The crystal's structure or ground state is in some doubt; see the notes after the results.", "structure": {"cell": {"a": 3.09, "c": 15.328}, "sites": [["V", "1a", 0, 0, 0], ["V", "2g", 0, 0, 0.1978], ["V", "2g", 0, 0, 0.3889], ["Mo", "2h", 0.5, 0.5, 0.099], ["Mo", "2h", 0.5, 0.5, 0.2978], ["Au", "1d", 0.5, 0.5, 0.5]], "relaxed_in": "r²SCAN", "starting_structure": "a calculated one from the Alexandria database"}, "values": {"filled_shells": {"V 3d": {"electrons_per_atom": 3.9, "centre_eV": -1.71, "lower_mark_eV": -3.8, "upper_mark_eV": -0.4}, "Mo 4d": {"electrons_per_atom": 5.4, "centre_eV": -2.24, "lower_mark_eV": -3.9, "upper_mark_eV": -0.7}, "Au 5d": {"electrons_per_atom": 9.5, "centre_eV": -5.43, "lower_mark_eV": -6.4, "upper_mark_eV": -3.4}}, "states_at_the_fermi_level_per_eV_per_atom": 0.64, "mean_states_per_eV_per_atom_in_ranges_from_the_fermi_level": {"−1.5 to 0 eV": 1.2, "−0.3 to 0 eV": 0.79, "0 to 0.3 eV": 0.62, "0 to 1.5 eV": 0.77}, "shares_at_the_fermi_level_percent": {"V 3d": 56, "Mo 4d": 24, "Au 5d": 2, "the rest": 18}, "states_at_the_fermi_level_per_eV_per_atom_of_its_element": {"V 3d": 0.72, "Mo 4d": 0.38, "Au 5d": 0.14}}, "ground_state": {"method": "r²SCAN", "program": "our DFT code", "energy_above_hull_meV_per_atom": 34, "magnetic_order": "ferromagnetic", "kind_of_order_is_decided_in_this_method": false}, "notes_on_the_results": {"notes": ["Within 1.5 eV of the Fermi level the density of states, per eV and atom and averaged over about 0.1 eV, is highest (1.50) at −0.80 eV. Within 1.5 eV of the Fermi level it is lowest (0.58) at +0.30 eV.", "The remaining notes are on the crystal's structure and ground state.", "The magnetic order is undecided, since the lowest states are too close to rank with confidence."]}, "run_times": {"this_property": ["Our DFT code, r²SCAN single point with density of states (10 atoms, 432 k-points, 2,205-point k-mesh for the density of states, spin-polarised): 40 s on 16 vCPUs (AMD EPYC)."]}}